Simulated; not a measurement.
{"material": "amorphous Hf₈₄Nb₁₆ oxide", "nominal_atomic_percent": {"Hf": 27.27, "Nb": 5.19, "O": 67.53}, "how_its_cells_were_made": "The learned potential PET-MAD-S 1.6 cooled 6 melts of about 101 atoms (starting temperature 4000 to 4400 K) at 88 to 96 K/ps, with its pressure corrected to DFT's, to 45% of their starting temperature, and then to 300 K in a few ps. VASP, in r²SCAN+rVV10 without spin, then relaxed each glass's atoms and volume at 0 K. Springs kept the hot anions from pairing. So fast a quench leaves more disorder than a real glass has, and the composition may really crystallise or unmix.", "cells": 6, "density": {"method": "The volume that VASP's r²SCAN+rVV10 gave after the learned potential's quench.", "known_error": "It was 4% from the measured density (root mean square) in 45 oxide glasses and dense films.", "g_per_cm3": 8.62}, "thermal_conductivity": {"method": "Calculated by the harmonic theory of Allen and Feldman, in r²SCAN+rVV10 without spin, by our plane-wave PAW DFT code. That relaxed each cell's atoms again at its volume, to 0.003 eV/Å, and found its force constants by perturbation theory, at 500 eV and Γ. They were interpolated to 4×4×4 wavevectors, with the long-ranged forces of the Born charges. A mode's diffusivity sums its couplings to the others by the heat flux, and we gave that sum's delta function a Gaussian's standard deviation of 1.1 meV, which is four spacings of the lower half of the modes. The modes have Bose–Einstein statistics, and the structure is frozen at every temperature. Anharmonicity, the long free paths of sound waves, any electrons' heat and a film's interfaces are left out.", "known_error": "It usually reads low, and it failed its check on films. For about 55 bulk oxide glasses at room temperature, it gave a median 0.8 of the measured value, and 0.65 to 1.1 for eight in ten. About a quarter of those were measured as diffusivities, which we multiplied by our own heat capacities. For 19 oxide and nitride films the median was 0.8 too, but that range was 0.5 to 1.6, and it predicted the changes between one laboratory's films no better than assuming none. In–Zn and In–Ga–Zn oxides read 0.45 to 0.75, and no oxide of Hf or Zr could be checked. Other temperatures are nearly unchecked, and the cold values can be much lower still, as Si₃N₄'s was at 100 K.", "numerical_tests": "In tests on three to fourteen oxide cells each, other k-points, a higher cutoff or HSE06 moved the value at 300 K by under 2%. Twice the atoms moved Al₂O₃'s by 2%, and SiO₂'s by −1 ± 8%. VASP's force constants, with our own sum, agreed within 3% in two cells.", "cautions": ["Some of these results are doubtful; see the notes after them."], "at_300_k_w_per_m_k": 0.857, "its_standard_error_over_the_cells": 0.009, "by_cell_at_300_k_w_per_m_k": {"1": 0.872, "2": 0.84, "3": 0.879, "4": 0.85, "5": 0.877, "6": 0.822}, "thermal_diffusivity_at_300_k_mm2_per_s": 0.339, "by_temperature_w_per_m_k": {"100 K": 0.414, "150 K": 0.574, "200 K": 0.698, "250 K": 0.79, "300 K": 0.857, "400 K": 0.942, "500 K": 0.989, "600 K": 1.02}, "notes_on_the_results": {"cautions": ["In cell 2, some interpolated modes away from Γ are imaginary, and are left out."]}}, "minimum_thermal_conductivity": {"method": "Cahill and Pohl's formula, for comparison, with the speeds of sound from Voigt's averages of VASP's r²SCAN+rVV10 elastic constants. For those a learned potential proposed how the ions follow a strain.", "known_error": "For about 75 oxides and nitrides, the value at 300 K was a median 1.0 times the measured one, and 0.7 to 1.6 for eight in ten. Such cells' Young's moduli average about a fifth under the measured ones, so the speeds are probably a tenth low.", "longitudinal_and_transverse_speeds_km_per_s": [4.82, 2.53], "at_300_k_w_per_m_k": 0.92, "at_high_temperature_w_per_m_k": 1.0}, "thermodynamics": {"method": "Our harmonic sums over the same r²SCAN+rVV10 modes of our DFT code, at constant volume.", "known_error": "They weren't checked against measurements. They leave out anharmonicity, expansion, the glass transition and the configurational entropy.", "heat_capacity_j_per_g_k": {"100 K": 0.122, "150 K": 0.183, "200 K": 0.231, "250 K": 0.266, "300 K": 0.293, "400 K": 0.327, "500 K": 0.346, "600 K": 0.358}, "vibrational_entropy_at_300_k_j_per_k_and_mole_of_atoms": 20.0, "zero_point_energy_mev_per_atom": 68.5}, "vibrations": {"method": "Our sums over the same harmonic r²SCAN+rVV10 modes and Allen–Feldman diffusivities of our DFT code, with the cells pooled. A participation ratio is 1 where all atoms share a mode's energy equally.", "known_error": "They weren't checked against measurements. In four cells of various glasses, VASP's wavenumbers agreed within about 5 cm⁻¹ (root mean square). So small a cell describes the lowest band poorly, and overstates a localised mode's participation ratio.", "columns": ["per cent of the modes", "their mean diffusivity in mm²/s", "per cent of the conductivity at 300 K", "their mean participation ratio at Γ", "per cent of the infrared intensity at Γ, by the Born charges of every cell"], "by_wavenumber_per_cm": {"0 to 50": [1.6, 0.876, 5.5, 0.17, 0.1], "50 to 100": [8.0, 0.474, 14.7, 0.24, 0.8], "100 to 150": [9.9, 0.393, 14.8, 0.26, 1.4], "150 to 200": [8.9, 0.344, 11.3, 0.33, 3.4], "200 to 250": [8.2, 0.256, 7.4, 0.37, 5.9], "250 to 300": [7.2, 0.259, 6.3, 0.35, 11.7], "300 to 350": [6.9, 0.3, 6.6, 0.36, 13.9], "350 to 400": [6.8, 0.307, 6.3, 0.35, 13.4], "400 to 450": [7.0, 0.317, 6.2, 0.35, 11.7], "450 to 500": [6.9, 0.31, 5.5, 0.32, 9.5], "500 to 550": [6.4, 0.285, 4.3, 0.3, 7.3], "550 to 600": [5.2, 0.304, 3.4, 0.28, 5.4], "600 to 650": [4.6, 0.301, 2.7, 0.28, 5.6], "650 to 700": [3.0, 0.322, 1.7, 0.26, 2.8], "700 to 750": [3.2, 0.342, 1.7, 0.24, 2.2], "750 to 800": [2.8, 0.238, 0.9, 0.19, 1.7], "800 to 850": [2.0, 0.144, 0.4, 0.12, 1.7], "850 to 900": [0.9, 0.1, 0.1, 0.06, 0.8], "900 to 950": [0.3, 0.05, 0.0, 0.03, 0.4], "950 to 1000": [0.1, 0.09, 0.0, 0.02, 0.1]}}, "dielectric_response": {"method": "Perturbation theory in r²SCAN+rVV10 by our DFT code, on a shifted 2×2×2 mesh, with the ions' part from the harmonic modes at Γ. One soft mode can dominate that part in a cell, so these are medians over every cell.", "known_error": "These weren't themselves checked against measurements. In 356 oxide cells both constants were a median 2% above those of a method in VASP, whose static constant erred by about 25% against measured oxides. That one was 1.6 to 1.8 times too high for five of nine films with much La or Zr, and only 0.4 to 0.6 of the four highest measured constants, those of Nb₂O₅, SrTa₂O₆, LaLuO₃ and a bismuth borate.", "electronic_dielectric_constant": 4.54, "static_dielectric_constant": 21.4, "mean_born_charges_e": {"Hf": 5.13, "Nb": 5.9, "O": -2.52}}, "run_times": ["r²SCAN+rVV10 relaxation, perturbation theory with a field and Allen–Feldman sums in our DFT code, 6 runs (98 to 102 atoms): 761 to 937 s each on 16 vCPUs (AMD EPYC)."]}